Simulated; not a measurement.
{"formula": "Na2BeBr4", "space_group": "Pnma", "property": "refractive index and optical absorption", "method": {"name": "r²SCAN+rVV10 by independent particles, moved to HSE06's gap, without excitons, local fields, phonons or spin–orbit coupling", "program": "dft", "known_error": "In our tests on 54 crystals with direct gaps over 1.2 eV, it missed the refractive index measured below the gap by 3% on average, while Abbe numbers were about a quarter too high, and absorption near the edge was often only half the measured."}, "notes": ["The onsets rest on HSE06's gap, which is too narrow in such halides, and leave out excitons, which lower a real edge and so take back part of that error. In our tests on five, that gap lay from 1.5 eV under the measured edge of absorption to 0.3 above it.", "The remaining notes are on the crystal's structure and ground state.", "The gap of a halide in r²SCAN+rVV10 is typically 25 to 35% too narrow, by our tests."], "caution": "Some of these results are doubtful; see the notes after them.", "values": {"refractive_index_at_long_wavelengths": 1.7, "electronic_permittivity": 2.9, "refractive_index_at_589_nm": 1.73, "birefringence_at_long_wavelengths": 0.007, "birefringence_at_589_nm": 0.008, "abbe_number": 40, "onset_of_direct_absorption_at_1_per_μm_eV": 6.03, "onset_above_band_gap_eV": 0.11, "onset_of_direct_absorption_at_10_per_μm_eV": 6.75, "direct_absorption_at_589_nm_per_μm": 0, "efficiency_of_an_ideal_solar_cell_0.5_μm_thick_by_direct_absorption_percent": 0.0}, "structure": {"cell": {"a": 13.906, "b": 8.428, "c": 6.464}, "sites": [["Na", "4a", 0, 0, 0], ["Na", "4c", 0.2297, 0.25, 0.4781], ["Be", "4c", 0.4089, 0.25, 0.8982], ["Br", "4c", 0.0572, 0.25, 0.7253], ["Br", "4c", 0.4095, 0.25, 0.2346], ["Br", "8d", 0.166, 0.5408, 0.2701]], "relaxed_in": "r²SCAN+rVV10", "starting_structure": "a guess, made by putting other elements into another crystal's structure, and relaxing or resizing it with learned potentials"}, "ground_state": {"method": "r²SCAN+rVV10", "program": "dft", "energy_above_hull_meV_per_atom": 0, "magnetic_order": "none"}, "notes_on_the_results": {"notes": ["Every transition is moved up by 0.60 eV, which makes the least direct gap 5.92 eV, as in HSE06. That is also its band gap.", "The transition across r²SCAN+rVV10's least direct gap, at Γ, is forbidden or nearly so: its Kane energy 2|p|²/m is under 0.01 eV. The first transition at that point whose mean Kane energy is 1 eV or more lies 0.10 eV higher.", "The polarisations' onsets lie close together: their spread, from where one reaches 1 per μm to where all do, is 0.04 eV.", "Up to 13 eV, the mean ε₂, smoothed by 0.1 eV, has a peak of 5.8 at 9.5 eV.", "Spin–orbit coupling, which is left out, narrows the band gap by 0.07 eV, and may move the onsets by as much."]}, "run_times": {"this_property": ["HSE06 single point with band energies (28 atoms, 8 k-points, bands at 4 k-points): 28 s on 32 vCPUs (Intel Xeon).", "r²SCAN+rVV10 single point with independent-particle optics (28 atoms, 24 k-points, 12-point k-mesh for the optics, 231 bands, k·p interpolation between the k-points): 4.0 min on 4 vCPUs (Intel Xeon).", "r²SCAN+rVV10 single point with independent-particle optics (28 atoms, 24 k-points, 1 k-point for the optics, 75 empty bands): 28 s on 16 vCPUs (Intel Xeon).", "Together these used 38 vCPU-minutes."]}}